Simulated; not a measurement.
{"formula": "Cu5Si", "space_group": "P-62m", "property": "surface energy and work function", "of": {"face": "(1 0 -1 0)", "terminations": ["CuSi, with 2 Cu at 1.26 Å beneath it as cut", "2 Cu, with 2 Cu at 1.30 Å beneath it as cut"]}, "method": {"name": "r²SCAN on a slab", "program": "dft", "known_error": "In our r²SCAN tests, work functions were 0.2 eV too low on average and up to 0.7 (37 faces of 16 crystals), and five elements' mean surface energies within 21% of measurement; compounds' are untested."}, "notes": ["The surface stress is rough: in our test on one face of a metal, it went from 0.8 to 1.9 N/m with the mesh and the thickness.", "The cut breaks 38.6 Cu–Cu (2.49 to 2.57 Å) and 27.6 Cu–Si (2.51 to 2.54 Å) bonds per nm², for the two new faces together.", "The slab's two sides differ, so its energy and stress are their means, and any pair of numbers is in the order of the terminations.", "The slab is bare and stoichiometric. A learned potential (PET-OMat) chose its cut and starting positions, from which r²SCAN relaxed it, with its middle held. A reconstruction may have been missed, and no other thickness was tried."], "structure": {"cell": {"a": 4.401, "c": 4.119}, "sites": [["Cu", "2c", "1/3", "2/3", 0], ["Cu", "3g", 0.3264, 0, 0.5], ["Si", "1a", 0, 0, 0]], "relaxed_in": "r²SCAN", "starting_structure": "a calculated one from the Alexandria database", "slab": {"atoms": 24, "thickness_A": 15.2, "surface_cell": {"a": 4.12, "b": 4.4, "gamma": 90.0}}}, "values": {"mean_surface_energy_J_per_m2": 1.58, "work_function_eV": [4.58, 4.51], "mean_tensile_surface_stress_averaged_over_directions_N_per_m": 1.7, "outer_atoms_move_out_from_slab_middle_A": [{"Cu": -0.02, "Si": -0.19}, {"Cu": -0.09}]}, "ground_state": {"method": "r²SCAN", "program": "dft", "energy_above_hull_meV_per_atom": 15, "magnetic_order": "none"}, "notes_on_the_results": {"notes": ["Another cut of this face gives 1.51 J/m²."]}, "run_times": {"this_property": ["The learned potential PET-OMat, first guess at the structure, which DFT may not use (6 atoms): 13 s on 4 vCPUs (AMD EPYC).", "The learned potential PET-OMat, screening and relaxations of candidate slabs, 3 runs (at most 112 atoms): from 29 s (1 face) to 2.7 min (13 faces) on 16 vCPUs, summing to 3.9 min.", "r²SCAN relaxation in a fixed cell (24 atoms, 81 k-points, cell with vacuum, 5 steps): 52 s on 4 vCPUs (AMD EPYC 9R45).", "r²SCAN single point, 4 runs: from 9 s (6 atoms, 2,704 k-points) to 91 s (12 atoms, 1,764 k-points) on 4 vCPUs, summing to 4.0 min.", "r²SCAN relaxation in a fixed cell, 3 runs (cell with vacuum, 4 steps): from 50 s (30 atoms, 45 k-points) to 2.4 min (48 atoms, 45 k-points) on 16 vCPUs (Intel Xeon), summing to 4.3 min.", "r²SCAN single point, 3 runs (cell with vacuum): from 87 s (24 atoms, 182 k-points) to 2.9 min (48 atoms, 98 k-points) on 16 vCPUs (Intel Xeon), summing to 6.1 min.", "r²SCAN single point (6 atoms, 3,276 k-points): 2.6 min on 4 vCPUs (Intel Xeon).", "Together these used 4.3 vCPU-hours.", "These runs were for 4 cuts of its faces together."]}}